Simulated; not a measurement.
{"formula": "CsAgO", "space_group": "I4/mmm", "property": "dielectric response", "method": {"name": "r²SCAN perturbation theory for the field, and r²SCAN+rVV10 finite displacements for the vibrations, at 0 K", "program": "dft", "known_error": "In our tests against measurements, in r²SCAN, electronic permittivities under 5, in transition metals' compounds, were typically 10% off (4 crystals), and static ones under 20 were 4% off (85, mostly measured at room temperature)."}, "notes": ["The indices and the reflectance, at normal incidence, hold well below the gap and above the vibrations, and the polarisability is by Clausius and Mossotti's relation. A single permittivity is a mean over directions, and the single index and the reflectance follow from the mean electronic permittivity. The principal indices are listed lowest first, and the birefringence is their spread.", "Tensors have x along a and y in the plane of a and b, and a Born tensor is that of the atom at its site's listed position, with a row for each direction of the field.", "The listed frequencies are harmonic, at Γ and transverse, with each degenerate set given once. Stability away from Γ wasn't calculated.", "The remaining notes are on the crystal's structure and ground state.", "A measured crystal that otherwise matches it is reported with a distortion to a lower symmetry, which the calculated one lacks.", "r²SCAN+rVV10 puts Cu's and Ag's filled d levels too high, so such a compound's gap is typically 0.8 to 1.5 eV too narrow, and can close."], "caution": "The crystal's structure or ground state is in some doubt; see the notes after the results.", "structure": {"cell": {"a": 10.131, "c": 6.129}, "sites": [["Cs", "8i", 0.3036, 0, 0], ["Ag", "8h", 0.3572, 0.3572, 0], ["O", "8j", 0.2144, 0.5, 0]], "relaxed_in": "r²SCAN+rVV10", "starting_structure": "a measured one from the Crystallography Open Database"}, "values": {"static_permittivity": 6.8, "electronic_permittivity": 3.77, "ionic_permittivity": 3.03, "refractive_index": 1.94, "principal_refractive_indices": [1.812, 2.002, 2.002], "birefringence": 0.19, "reflectance_below_the_gap": 0.102, "electronic_polarisability_Å3_per_formula_unit": 9.01, "static_permittivity_tensor": [[7.01, 0, 0], [0, 7.01, 0], [0, 0, 6.36]], "electronic_permittivity_tensor": [[4.01, 0, 0], [0, 4.01, 0], [0, 0, 3.28]], "born_charges_e": [{"site": "Cs", "mean": 1.39, "tensor": [[1.1, 0, 0], [0, 1.54, 0], [0, 0, 1.53]]}, {"site": "Ag", "mean": 0.43, "tensor": [[0.77, -0.96, 0], [-0.96, 0.77, 0], [0, 0, -0.23]]}, {"site": "O", "mean": -1.82, "tensor": [[-2.15, 0, 0], [0, -2.02, 0], [0, 0, -1.29]]}], "infrared_active_frequencies_cm-1": [60, 84, 84, 139, 236, 441, 504], "permittivity_that_each_adds": [0.31, 1.04, 0.65, 0.2, 0.37, 0.0, 0.44], "other_optical_frequencies_cm-1": [33, 48, 50, 57, 70, 75, 77, 87, 87, 91, 118, 120, 142, 198, 457, 467, 477, 504], "highest_polar_longitudinal_frequency_cm-1": 545}, "ground_state": {"method": "r²SCAN+rVV10", "program": "dft", "energy_above_hull_meV_per_atom": 0, "magnetic_order": "none"}, "notes_on_the_results": {"notes": ["Of the 3.03 that the ions add to the mean permittivity, 1.04 comes from the vibration at 84 cm⁻¹ (kinetic energy 58% Cs and 40% Ag), 0.65 from that at 84 cm⁻¹ (51% Ag and 47% Cs) and 0.44 from that at 504 cm⁻¹ (80% O and 20% Ag). The lowest vibration that adds 0.1 or more is at 60 cm⁻¹ (88% Cs and 11% Ag), and adds 0.31. The polar vibrations' mean frequency, weighted by what each adds and taken over inverse squares, is 93 cm⁻¹.", "The lowest optical vibration's kinetic energy is 46% Ag and 45% Cs, and the highest one's 80% O and 20% Ag.", "The structure's symmetry forbids piezoelectricity.", "The remaining notes are on the crystal's structure and ground state.", "The crystal's relaxation began in space group I4/m with 12 atoms in the primitive cell, and ended within 0.03 Å of the higher symmetry of space group I4/mmm.", "Learned potentials relaxed some other structures of this formula and put them higher, and DFT didn't calculate them, so one may still be lower."]}, "run_times": {"this_property": ["r²SCAN+rVV10 finite-difference Γ-point phonons with their ground state (12 atoms, 45 k-points): 28 s on 16 vCPUs (AMD EPYC).", "r²SCAN DFPT permittivity and Born charges with their ground state (12 atoms, 45 k-points, further k-points of its own for the field's response): 19 s on 16 vCPUs (AMD EPYC).", "Together these used 13 vCPU-minutes."]}}